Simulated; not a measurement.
{"step": "SiHF* → SiH* + F*", "face": "ZrSi₂(021)", "about": "Part of a network of reactions for the thermal atomic layer deposition of ZrSi2 on itself. The slab was cut from the crystal at rev-vdW-DF2's lattice (a = 3.698, b = 14.789, c = 3.674 Å), and is 8.9 Å thick, with its lowest 56% of atoms held and Si outermost. In rev-vdW-DF2 it had the lowest surface energy, by only 2.8%, of 36 endings of 9 low-index faces that aren't polar, each in its smallest cell, at chemical potentials midway between those of the film's equilibria with its two neighbouring solids. In rev-vdW-DF2's tests of this slab with Cl, CO and an adatom, a finer k-mesh than the energies' moved an energy of adsorption by up to 0.02 eV (1.3%), a wider cell (where the site was the same) by 0.03 eV (2.3%), and more held layers by 0.10 eV (7.1%), where the percentages are of those energies' mean size. By rev-vdW-DF2's static energies this ending would take up more Si even at the film's Si-poor limit, so a lone fragment here binds to a face that would probably be partly covered.", "method": "Plane-wave PAW DFT in our DFT code. rev-vdW-DF2 made the structures and vibrations, from starts that learned potentials proposed, and r²SCAN+rVV10, optB88-vdW and RPBE are single points on those structures. optB88-vdW is close kin to rev-vdW-DF2, so their agreement shows little, and RPBE has no dispersion, so it binds large fragments too weakly. A star marks what is adsorbed. Each fragment is alone in its cell on a clean face, where a film that grows is crowded and rough. Energies are electronic, with no zero-point energy unless they say so. The slab is Zr18Si36, with its lowest 30 atoms held, in a cell of 0.92 nm² by 25 Å, with a dipole correction. Its k-mesh is 2×2 shifted for structures and 3×3 for energies, which are extrapolated from a Gaussian smearing of 0.2 eV. Each energy had a search for lower electronic states. rev-vdW-DF2's also tested for a magnet, and the other methods have spin only where it found one. Wavenumbers are with the slab held still, so by the reduced mass the stretch of a bond to one of its atoms is too low, by up to about half where that atom is much the lighter. Reactants and products are each at their lowest found, and apart, from runs that aren't among those timed here. Atoms count as bonded within 1.22 times the sum of their covalent radii plus 0.1 Å, and hollows of different stacking aren't told apart.", "search": "The learned potential PET-MAD began 18 scans and 40 guesses with the bonds half made, and refined the lowest, which it also tried at 24 other places. Another learned potential climbed from 32 copies of the lowest tops. DFT tried 4 of the lowest paths, and a lower one may exist. Moves between sites and conformers are taken to be faster than the step. One calculator jumped between all these structures, which is the likely cause of any warning on its trajectory's energy.", "known_errors": ["Against 15 barriers of small molecules on Ru, Rh, Ir and NiAl, derived from measurements (three are those of functionals that match molecular beams, one of them RPBE), the mean absolute error was 0.41 eV (46% of the mean size) in rev-vdW-DF2, 0.50 (55%) in r²SCAN+rVV10, 0.35 (39%) in optB88-vdW and 0.16 (18%) in RPBE. On average rev-vdW-DF2 put the 7 from the gas 0.56 eV (77%) too low, the 5 splittings on the surface 0.29 eV (31%) too low and the 3 recombinations 0.28 eV (22%) too high. In rev-vdW-DF2, 29 differences between them of over 0.2 eV (0.87 on average) were 58% off, and 86% had the right sign. So rev-vdW-DF2 missed our pass mark (0.2 eV and 25%, with differences under 50% off and 85% right in sign). RPBE met it. Trends between faces are barely tested. No measured case had a halogen, a precursor or a large ligand, or was on Mo or a silicide.", "A random 162 steps were searched again on PET-MAD alone, about three times as hard and from another seed. In rev-vdW-DF2 its top was over 0.1 eV lower (about 14% of a typical barrier) in 24, and that much higher in 11. Only 10 of the lower ones were converged saddles that lead to the products, and those were at most 0.5 eV lower.", "As a test of the program alone, VASP made r²SCAN+rVV10 single points on the same structures for 1099 steps of smaller fragments without spin. Its barriers differed from our DFT code's by a mean 0.004 eV (0.6% of their mean size), and by at most 0.03."], "outcome": "The top is a saddle that was converged on DFT's forces, with a negative curvature along its mode. DFT relaxations from its two sides gave the structures before and after it. Those could stop at 0.05 eV/Å, so either may be a shelf and no true minimum.", "top_above_the_reactants_eV": {"rev-vdW-DF2": 0.5, "r²SCAN+rVV10": 0.66, "optB88-vdW": 0.54, "RPBE": 0.64, "range": "0.16 eV, 27% of their mean size (0.16 eV without RPBE)"}, "reaction_energy_eV": {"rev-vdW-DF2": -0.37, "r²SCAN+rVV10": -0.45, "optB88-vdW": -0.33, "RPBE": -0.21, "range": "0.24 eV, 71% of their mean size (0.12 eV without RPBE)", "signs": "agree"}, "rates": {"about": "By transition-state theory, at kT/h over the highest in free energy of the top and the two sides, with no tunnelling, diffusion or count of equivalent paths. Where two fragments meet, a constant is per site, and is to be multiplied by both coverages. The adsorbate's atoms vibrate harmonically on a rigid slab, with imaginary modes and those under 50 cm⁻¹ raised to that, which understates the entropy of what is loosely bound.", "°C": [200, 300, 400], "forward": {"rev-vdW-DF2_zero_point_change_to_the_top_eV": -0.04, "rev-vdW-DF2_prefactor_over_the_top_at_300_°C_per_s": "2.0e+12", "log10_rate_constant_per_s": {"rev-vdW-DF2": [7.4, 8.3, 8.9], "r²SCAN+rVV10": [5.6, 6.8, 7.6], "optB88-vdW": [6.9, 7.9, 8.6], "RPBE": [5.9, 7.0, 7.8], "range": [1.8, 1.5, 1.3], "range_without_RPBE": [1.8, 1.5, 1.3]}}, "backward": {"rev-vdW-DF2_zero_point_change_to_the_top_eV": -0.01, "rev-vdW-DF2_prefactor_over_the_top_at_300_°C_per_s": "4.1e+12", "log10_rate_constant_per_s": {"rev-vdW-DF2": [3.5, 5.1, 6.2], "r²SCAN+rVV10": [0.9, 2.9, 4.4], "optB88-vdW": [3.4, 5.0, 6.2], "RPBE": [3.6, 5.2, 6.3], "range": [2.7, 2.3, 1.9], "range_without_RPBE": [2.6, 2.2, 1.8]}}}, "in_rev-vdW-DF2": {"apart": {"SiHF*": "Si to 2 Si and 1 Zr", "F*": "F to 1 Si and 1 Zr", "SiH*": "Si to 2 Si and 2 Zr"}, "along_the_path": {"before": {"eV_against_the_top_on_the_structures_mesh": -0.13, "parting_F1–Si2_Å": 1.75, "bonded": "F to 1 Zr; Si to 2 Si and 2 Zr"}, "top": {"eV_against_the_top_on_the_structures_mesh": 0.0, "parting_F1–Si2_Å": 2.19, "bonded": "F to 1 Zr; Si to 3 Si and 2 Zr"}, "after": {"eV_against_the_top_on_the_structures_mesh": -0.09, "parting_F1–Si2_Å": 2.79, "bonded": "F to 1 Zr; Si to 3 Si and 2 Zr"}}, "at_the_top": {"bonds_to_the_slab_Å": {"F1–Zr(s)": [2.1], "Si2–Si(s)": [2.4, 2.5, 2.87], "Si2–Zr(s)": [2.87, 3.03]}, "own_bonds_Å": {"F1–Si2": 2.19, "Si2–H3": 1.5}, "bader_charge_e": -0.6, "bader_charges_e": {"F1": -0.77, "Si2": 0.77, "H3": -0.6}, "work_function_eV": {"clean": 4.95, "with_it": 5.01}, "d_band_centre_of_the_bonded_atoms_when_clean_eV": 1.3, "largest_move_of_a_slab_atom_Å": 0.22, "wavenumbers_cm-1": "136i 145 154 202 278 397 468 692 2099", "structure_Å": "F1 0.00 0.00 1.21; Si2 0.12 -2.14 0.76; H3 0.08 -2.30 2.25; Zr(s) -0.27 0.20 -0.86; Si(s) 0.36 -2.39 -2.09; Zr(s) -2.23 -2.79 -1.05; Si(s) 0.05 -4.31 -0.47; Si(s) 2.03 -1.44 -0.50"}}, "run_times": ["a search for a fragment's poses with the learned potential PET-MAD (57 atoms): 83 s on 16 vCPUs (AMD EPYC).", "a search for a step's saddles with the learned potential PET-MAD (57 atoms): 532 s on 16 vCPUs (AMD EPYC).", "rev-vdW-DF2 search for a saddle and its ends in our DFT code, with the learned potential PET-MAD choosing the steps, 2 runs (57 atoms): 219 to 527 s each on 16 vCPUs (AMD EPYC, Intel Xeon).", "rev-vdW-DF2 relaxation of a slab in our DFT code (54 atoms): 18 s on 16 vCPUs (AMD EPYC).", "rev-vdW-DF2 single point on a slab in our DFT code, with a search for lower electronic states, 3 runs (54 to 57 atoms): 11 to 240 s each on 16 vCPUs (AMD EPYC, Intel Xeon).", "r²SCAN+rVV10 single point on a slab in our DFT code, with a search for lower electronic states, 2 runs (54 to 57 atoms): 72 to 105 s each on 16 vCPUs (AMD EPYC, Intel Xeon).", "optB88-vdW single point on a slab in our DFT code, with a search for lower electronic states, 2 runs (54 to 57 atoms): 39 to 50 s each on 16 vCPUs (Intel Xeon).", "RPBE single point on a slab in our DFT code, with a search for lower electronic states, 2 runs (54 to 57 atoms): 16 to 17 s each on 16 vCPUs (AMD EPYC).", "searches for saddles and their ends with a learned potential, and not DFT (57 atoms): 17 s on one shared H100.", "rev-vdW-DF2 force constants of an adsorbate by finite differences in our DFT code (57 atoms): 104 s on 16 vCPUs (AMD EPYC)."]}